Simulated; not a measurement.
{"formula": "CaHf(BO3)2", "space_group": "R-3", "property": "relaxed structure and formation energy", "method": {"name": "r²SCAN", "program": "dft", "known_error": "On oxides and halides in our tests, it missed measured formation enthalpies by 0.07 eV per atom and volumes by 1% on average. Its competing phases and elements may have used any of our builds. Put on one zero, their energies agreed within 0.13 meV per atom in nine of ten, but about one magnetic run in fifty ended in another state."}, "notes": ["A learned potential took the relaxation's first steps, and DFT finished it. No distortion of lower symmetry was looked for, except any that an order of spins or orbitals brings, so the crystal may be unstable against one.", "The values with spin–orbit coupling rest on a further run, with no atom moved. All the others leave it out.", "The hull is built from a list of measured and predicted phases of these elements, in the same method. Most of those were relaxed by a learned potential and then loosely by DFT, which in a few left the potential's cell as it was.", "In our tests the cohesive energies of 22 transition metals missed by 0.4 eV per atom on average, and a compound carries its elements' errors in proportion.", "The formation energy is relative to fcc Ca, hcp Hf, α-rhombohedral B and O₂ molecules.", "Our list of phases has no other structure of this formula, so none was compared.", "The gap in r²SCAN is typically 20 to 30% too narrow, by our tests."], "values": {"formation_energy_eV_per_atom": -3.197, "energy_above_hull_meV_per_atom": 0, "cohesive_energy_eV_per_atom": 6.98, "band_gap_eV": 5.71, "gap_is_direct": true, "least_direct_gap_eV": 5.71, "density_g_per_cm3": 4.97, "volume_Å3_per_atom": 11.24, "magnetic_order": "none", "formation_energy_with_spin_orbit_eV_per_atom": -3.196, "band_gap_with_spin_orbit_eV": 5.69, "least_direct_gap_with_spin_orbit_eV": 5.69, "dimensions_of_bonding": 3, "is_polar": false, "nearest_neighbours_Å": {"B–O": 1.38, "Hf–O": 2.08, "Ca–O": 2.4}, "neighbours": {"Ca": "6 O at 2.40 Å [CaO₆ octahedron]", "Hf": "6 O at 2.08 Å [HfO₆ octahedron]", "B": "3 O at 1.38 Å", "O": "1 B at 1.38 Å, 1 Hf at 2.08 Å (B–O–Hf 126°) and 1 Ca at 2.40 Å"}, "shortest_distances_of_other_pairs_Å": {"Ca–Hf": 3.9}, "lowest_mixture_of_other_formulas": [{"formula": "CaB2O4", "space_group": "Pccn", "share_of_atoms": 0.7, "formation_energy_eV_per_atom": -2.935, "structure_is_from": "the Materials Project"}, {"formula": "HfO2", "space_group": "P2_1/c", "share_of_atoms": 0.3, "formation_energy_eV_per_atom": -3.802, "structure_is_from": "the Materials Project"}], "energy_above_that_mixture_meV_per_atom": -2}, "structure": {"cell": {"a": 4.924, "c": 16.055}, "sites": [["Ca", "3a", 0, 0, 0], ["Hf", "3b", 0, 0, 0.5], ["B", "6c", 0, 0, 0.243], ["O", "18f", 0.0381, 0.4064, 0.9102]], "relaxed_in": "r²SCAN", "before_relaxation": {"source": "a calculated one, made by putting other elements into a structure from the Materials Project or the Crystallography Open Database and relaxing it with the learned potential PET-OMat", "space_group": "R-3", "cell": {"a": 4.963, "c": 16.205}, "sites": [["Ca", "3a", 0, 0, 0], ["Hf", "3b", 0, 0, 0.5], ["B", "6c", 0, 0, 0.2424], ["O", "18f", 0.0371, 0.4082, 0.9098]]}}, "notes_on_the_results": {"notes": ["Through its 6 O, Ca shares corners with 6 Hf and 6 B. Through its 6 O, Hf shares corners with 6 Ca and 6 B. Through its 3 O, B shares corners with 3 Ca and 3 Hf.", "The relaxed crystal is itself among the listed phases, one from OQMD.", "No moments survive from a start with parallel spins.", "The band gap is direct, at the zone-boundary point k = (0, 0.5, 1). Here k is in the reciprocal axes of the conventional cell."]}, "run_times": {"relaxation_and_ground_state": ["The learned potential PET-MAD, first guess at the structure, which DFT may not use (10 atoms): 17 s on 4 vCPUs (Intel Xeon).", "r²SCAN single point, 3 runs (10 atoms): from 3 s (4×4×4 k-mesh) to 6 s (432 k-points) on 4 vCPUs, summing to 15 s.", "r²SCAN relaxation (10 atoms, 98 k-points, 5 steps): 7 s on 4 vCPUs (Intel Xeon 6975P-C).", "r²SCAN single point with band energies (10 atoms, 98 k-points, bands at 138 k-points): 7 s on 16 vCPUs (AMD EPYC).", "r²SCAN single point with band energies (10 atoms, 98 k-points, bands at 30 k-points): 4 s on 4 vCPUs (AMD EPYC 9R45).", "r²SCAN single point with band energies (10 atoms, 98 k-points, bands at 57 k-points): 3 s on one H100 GPU.", "r²SCAN+SOC single point with band energies (10 atoms, 4×4×4 k-mesh, bands at 9 k-points): 13 s on 4 vCPUs (Intel Xeon 6975P-C).", "Together these used 5.6 vCPU-minutes and 3 s of an H100."]}}